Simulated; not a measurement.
{"material": "amorphous Al₀.₆Sc₀.₄O₁.₅ on InGaAs₂", "family": "amorphous insulators on silicon, germanium and other cubic channels", "design": {"channel": "InGaAs2", "host": "Al", "guest": "Sc", "share": 0.4, "nitrogen": 0}, "what": "one periodic stack of amorphous Al₀.₆Sc₀.₄O₁.₅ and InGaAs₂(001), with two interfaces", "formula": "Al38Ga24In24Sc26As40O108", "method": "A stack is periodic, with two abrupt interfaces on InGaAs₂(001), and has no native oxide, interlayer, hydrogen or fixed charge. Both of the channel's faces end in Ga and In. The insulator has just enough extra anions to take the electrons of the faces' cut bonds. The channel is an unstrained, ordered cell of eight atoms, and not a random alloy. The insulator was melted and quenched between the faces by the learned potential PET-MAD, with every mass set to 25 u, under restraints that keep the channel whole, its back bonds free of anions, the anions apart and the film unpolarised. Then r²SCAN relaxed it for up to about eight steps at one k-point, with the channel's inner planes held, and lined up the two sides by the potentials at their atoms. The insulator's edges are medians over 6 cells of the glass alone, which PET-MAD quenched and r²SCAN relaxed. They are from PBE0 with 1/ε∞ of exact exchange, in one snapshot of PET-MAD's zero-point and 300 K vibrations. The channel's edges are HSE06's at r²SCAN's lattice, with the valence edge raised as spin–orbit coupling raises r²SCAN's. The code is our DFT code, but for the channel's lattice and spin–orbit shift and the glass's ε∞, which are VASP's.", "check_against_measurements": {"summary": "This method failed its check, against internal photoemission from one group on 12 channels and photoemission from seven groups on silicon. Between channels, a change in the insulator's conduction edge over the channel's valence edge was 0.68 eV off (root mean square), where 0.5 was allowed and predicting no change gives 0.70. A change of insulator was 0.69 eV off for electrons, against 0.64, and 0.87 for holes, against 0.92. Without silica, both were about twice as far off as predicting no change. Against internal photoemission, the conduction edges of insulators other than silica lay 0.5 eV too low on silicon, on average, and 0.5 eV too high on germanium. Barriers for holes were 0.7 eV too high on average, and Al₂O₃'s and HfO₂'s on silicon 0.9 to 2.3 eV too high. Nine of the alloy channels weren't compared, SiGe among them. The channel's gap, which the barrier for electrons subtracts, is unchecked, as are the density, the permittivity and the bonds.", "properties": {}}, "caveats": ["The potential feels no long-range field, and it sets where the ions near the interface end up, and so the interface's dipole. Melting eight pairs again in r²SCAN moved their mean barriers by up to 0.7 eV, and the standard errors leave that out.", "A stack has a gap if r²SCAN gives it over 0.3 eV at its one k-point. The others are averaged in, and the mean is unsound if they are the majority.", "By our own rule, a cell is partly crystallised if its cations' strongest Bragg peak is over half a perfect crystal's. Glassy ones have 0.15 to 0.4 of it, and some lie between.", "The hybrid's gaps of these glasses can miss those of real films by about 2 eV either way. Silica's is 9.9 eV against a measured 8.9 (Afanas'ev and Stesmans, 2000)."], "against_photoemission": "This very pair wasn't compared. In the check's Al₂O₃ on InGaAs₂, the insulator's conduction edge over the channel's valence edge is 0.27 eV below one group's measured value, and the barrier for holes is 1.33 eV above what follows from that group's gap of the insulator. This design may miss by another amount.", "this_stack": {"electron_barrier_ev": 2.77, "hole_barrier_ev": 3.226, "r2scan_gap_at_one_k_point_ev": 1.52}, "mean_of_all_stacks": {"electron_barrier_ev": 2.915, "hole_barrier_ev": 3.08, "percent_with_a_gap": 100.0}, "partly_crystallised": false, "strongest_bragg_peak_of_the_cations": 0.16, "mean_atom_of_the_channel_faces": {"bonds_to_insulator_anions": 2.188, "bonds_to_insulator_cations": 0.562, "bonds_along_the_face": 0.0, "share_with_under_four_bonds": 0.0}, "largest_force_left_ev_angstrom": 0.107, "quench_ps": 13.8, "structure_from_learned_potential": {"lattice_angstrom": [[11.782, 0.0, 0.0], [0.0, 11.782, 0.0], [0.0, 0.0, 33.274]], "sites_fractional": [["Ga", 0.0312, 0.0293, 0.4453], ["In", 0.2385, 0.2424, 0.4426], ["Ga", 0.9667, 0.5164, 0.4506], ["In", 0.2879, 0.7658, 0.4417], ["Ga", 0.4861, 0.0141, 0.4288], ["In", 0.7725, 0.2721, 0.4438], ["Ga", 0.5267, 0.5378, 0.4384], ["In", 0.7366, 0.7606, 0.4497], ["As", 0.1069, 0.3901, 0.4056], ["As", 0.377, 0.1463, 0.3913], ["As", 0.1274, 0.8791, 0.4013], ["As", 0.3914, 0.6292, 0.3937], ["As", 0.6211, 0.3817, 0.4002], ["As", 0.8973, 0.1358, 0.4004], ["As", 0.6264, 0.8891, 0.3977], ["As", 0.8787, 0.6443, 0.4012], ["Ga", 0.0063, 0.2602, 0.3555], ["In", 0.2513, 0.9991, 0.3528], ["Ga", 0.0051, 0.7566, 0.3564], ["In", 0.246, 0.4983, 0.3555], ["Ga", 0.5078, 0.2625, 0.3526], ["In", 0.7628, 0.0111, 0.3542], ["Ga", 0.5085, 0.7591, 0.3532], ["In", 0.7556, 0.5078, 0.3551], ["As", 0.1151, 0.125, 0.3098], ["As", 0.385, 0.375, 0.3098], ["As", 0.1151, 0.625, 0.3098], ["As", 0.385, 0.875, 0.3098], ["As", 0.6151, 0.125, 0.3098], ["As", 0.885, 0.375, 0.3098], ["As", 0.6151, 0.625, 0.3098], ["As", 0.885, 0.875, 0.3098], ["Ga", 0.0, 0.0, 0.2656], ["In", 0.25, 0.25, 0.2656], ["Ga", 0.0, 0.5, 0.2656], ["In", 0.25, 0.75, 0.2656], ["Ga", 0.5, 0.0, 0.2656], ["In", 0.75, 0.25, 0.2656], ["Ga", 0.5, 0.5, 0.2656], ["In", 0.75, 0.75, 0.2656], ["As", 0.1151, 0.375, 0.2213], ["As", 0.385, 0.125, 0.2213], ["As", 0.1151, 0.875, 0.2213], ["As", 0.385, 0.625, 0.2213], ["As", 0.6151, 0.375, 0.2213], ["As", 0.885, 0.125, 0.2213], ["As", 0.6151, 0.875, 0.2213], ["As", 0.885, 0.625, 0.2213], ["Ga", 0.0, 0.25, 0.177], ["In", 0.25, 0.0, 0.177], ["Ga", 0.0, 0.75, 0.177], ["In", 0.25, 0.5, 0.177], ["Ga", 0.5, 0.25, 0.177], ["In", 0.75, 0.0, 0.177], ["Ga", 0.5, 0.75, 0.177], ["In", 0.75, 0.5, 0.177], ["As", 0.1151, 0.125, 0.1328], ["As", 0.385, 0.375, 0.1328], ["As", 0.1151, 0.625, 0.1328], ["As", 0.385, 0.875, 0.1328], ["As", 0.6151, 0.125, 0.1328], ["As", 0.885, 0.375, 0.1328], ["As", 0.6151, 0.625, 0.1328], ["As", 0.885, 0.875, 0.1328], ["Ga", 0.0036, 0.9948, 0.0877], ["In", 0.2472, 0.2505, 0.0875], ["Ga", 0.9912, 0.5082, 0.0884], ["In", 0.247, 0.7563, 0.0864], ["Ga", 0.4933, 0.0084, 0.0902], ["In", 0.7585, 0.2447, 0.0882], ["Ga", 0.5014, 0.4974, 0.0885], ["In", 0.7557, 0.7434, 0.0855], ["As", 0.0994, 0.3788, 0.0456], ["As", 0.3602, 0.1013, 0.045], ["As", 0.1086, 0.8707, 0.0358], ["As", 0.3833, 0.6269, 0.0446], ["As", 0.6152, 0.3606, 0.0455], ["As", 0.8892, 0.1145, 0.0422], ["As", 0.6166, 0.8889, 0.0486], ["As", 0.874, 0.6043, 0.0391], ["Ga", 0.0155, 0.232, 0.0008], ["In", 0.1975, 0.0172, 0.984], ["Ga", 0.9835, 0.7376, 0.9951], ["In", 0.2547, 0.4804, 0.0056], ["Ga", 0.4644, 0.2464, 0.0111], ["In", 0.7663, 0.9727, 0.9978], ["Ga", 0.5208, 0.7445, 0.0089], ["In", 0.6836, 0.5007, 0.991], ["O", 0.8752, 0.985, 0.6291], ["O", 0.0668, 0.6674, 0.6976], ["Al", 0.0902, 0.81, 0.682], ["Al", 0.4893, 0.7416, 0.9033], ["O", 0.4862, 0.7707, 0.6635], ["Sc", 0.4263, 0.282, 0.6038], ["O", 0.171, 0.7775, 0.5505], ["Sc", 0.261, 0.3375, 0.8696], ["O", 0.3423, 0.6658, 0.8159], ["O", 0.3575, 0.9449, 0.5441], ["O", 0.4212, 0.733, 0.5774], ["O", 0.0482, 0.8094, 0.6318], ["Sc", 0.0657, 0.2239, 0.5269], ["Al", 0.4072, 0.5608, 0.8483], ["O", 0.0628, 0.3447, 0.7457], ["O", 0.3228, 0.4747, 0.7358], ["O", 0.5837, 0.3578, 0.6147], ["O", 0.5437, 0.8567, 0.8022], ["Al", 0.9893, 0.3931, 0.8675], ["Al", 0.3824, 0.1375, 0.9241], ["O", 0.4693, 0.1199, 0.8805], ["Sc", 0.1763, 0.6024, 0.8231], ["Sc", 0.7552, 0.7663, 0.768], ["Sc", 0.6344, 0.4215, 0.5642], ["O", 0.6523, 0.6744, 0.9939], ["O", 0.4739, 0.147, 0.5655], ["O", 0.9609, 0.9166, 0.4713], ["Sc", 0.9611, 0.5062, 0.767], ["O", 0.8583, 0.8268, 0.9768], ["O", 0.6093, 0.6494, 0.4643], ["O", 0.6318, 0.5896, 0.5547], ["Sc", 0.7916, 0.6595, 0.5583], ["O", 0.7572, 0.3116, 0.551], ["Al", 0.778, 0.0814, 0.7517], ["O", 0.8029, 0.8546, 0.8239], ["Al", 0.9464, 0.1629, 0.831], ["O", 0.0541, 0.6704, 0.9495], ["Al", 0.1215, 0.3206, 0.793], ["O", 0.013, 0.1345, 0.577], ["Sc", 0.5293, 0.9792, 0.8448], ["Al", 0.8985, 0.6379, 0.7013], ["O", 0.7009, 0.9527, 0.7458], ["O", 0.3619, 0.2895, 0.4845], ["Sc", 0.6667, 0.511, 0.802], ["O", 0.8087, 0.0488, 0.9411], ["O", 0.4313, 0.3573, 0.8875], ["O", 0.3646, 0.7583, 0.5006], ["O", 0.5442, 0.9416, 0.5963], ["O", 0.3513, 0.0116, 0.9499], ["O", 0.2848, 0.4677, 0.9422], ["Sc", 0.4681, 0.7235, 0.7809], ["O", 0.8459, 0.0851, 0.8007], ["Al", 0.5327, 0.2533, 0.8764], ["O", 0.3984, 0.3841, 0.0002], ["Al", 0.3775, 0.4192, 0.5119], ["O", 0.9698, 0.2219, 0.9458], ["O", 0.65, 0.7669, 0.8963], ["O", 0.46, 0.2357, 0.953], ["O", 0.5234, 0.6036, 0.8782], ["O", 0.6896, 0.2031, 0.7536], ["O", 0.1244, 0.5858, 0.7673], ["O", 0.1673, 0.4692, 0.6834], ["Al", 0.8733, 0.3754, 0.5212], ["O", 0.873, 0.1421, 0.7166], ["O", 0.4638, 0.8877, 0.8886], ["O", 0.7232, 0.6568, 0.8194], ["O", 0.6102, 0.658, 0.7515], ["Sc", 0.4993, 0.2, 0.5099], ["Al", 0.5841, 0.3882, 0.6657], ["Sc", 0.7486, 0.7283, 0.9444], ["Sc", 0.2182, 0.612, 0.9155], ["O", 0.4896, 0.7947, 0.9571], ["O", 0.2501, 0.2323, 0.7033], ["O", 0.8487, 0.4204, 0.4696], ["O", 0.0995, 0.318, 0.891], ["Al", 0.0111, 0.5407, 0.5445], ["Al", 0.3534, 0.7835, 0.6923], ["O", 0.766, 0.7302, 0.693], ["O", 0.9778, 0.9011, 0.557], ["O", 0.3497, 0.9238, 0.6262], ["Al", 0.2129, 0.4266, 0.5785], ["O", 0.7436, 0.5617, 0.9344], ["O", 0.7809, 0.0478, 0.5535], ["O", 0.6905, 0.4501, 0.8614], ["O", 0.1211, 0.1362, 0.4742], ["Al", 0.8125, 0.9915, 0.8412], ["Al", 0.0577, 0.7939, 0.5815], ["O", 0.6859, 0.0212, 0.8667], ["O", 0.0246, 0.3904, 0.5253], ["O", 0.7517, 0.7933, 0.5956], ["O", 0.8582, 0.5046, 0.55], ["Al", 0.3797, 0.4033, 0.7763], ["O", 0.5712, 0.842, 0.5169], ["Sc", 0.9724, 0.789, 0.5067], ["Al", 0.3965, 0.2207, 0.7116], ["Al", 0.63, 0.5192, 0.9033], ["Sc", 0.6726, 0.9075, 0.5605], ["Sc", 0.8148, 0.3207, 0.7261], ["O", 0.4842, 0.3596, 0.5447], ["O", 0.5295, 0.527, 0.6736], ["Sc", 0.3562, 0.4804, 0.6741], ["O", 0.884, 0.662, 0.7554], ["O", 0.3455, 0.6972, 0.9057], ["O", 0.267, 0.4834, 0.5353], ["Al", 0.1239, 0.2059, 0.9288], ["O", 0.1866, 0.279, 0.5686], ["O", 0.9429, 0.5051, 0.8937], ["O", 0.1019, 0.6654, 0.8705], ["Al", 0.9155, 0.0197, 0.5792], ["O", 0.4236, 0.8248, 0.7367], ["Al", 0.186, 0.5825, 0.7191], ["Sc", 0.0207, 0.4981, 0.6485], ["O", 0.1645, 0.1977, 0.9822], ["O", 0.9222, 0.4843, 0.7074], ["Al", 0.4222, 0.3896, 0.9452], ["Sc", 0.2812, 0.0303, 0.6692], ["O", 0.8655, 0.7339, 0.8947], ["O", 0.0761, 0.1958, 0.8138], ["O", 0.9199, 0.063, 0.8708], ["O", 0.3851, 0.9091, 0.449], ["Al", 0.7693, 0.177, 0.5278], ["O", 0.4777, 0.4862, 0.8064], ["O", 0.798, 0.4271, 0.7772], ["Sc", 0.5249, 0.966, 0.7485], ["Sc", 0.1326, 0.1926, 0.6174], ["O", 0.0514, 0.4372, 0.8204], ["Al", 0.9806, 0.6434, 0.9018], ["O", 0.423, 0.072, 0.709], ["Al", 0.5682, 0.2114, 0.7826], ["Al", 0.1345, 0.3255, 0.6992], ["O", 0.904, 0.6289, 0.6464], ["O", 0.2278, 0.867, 0.6913], ["O", 0.8977, 0.2192, 0.5052], ["O", 0.6665, 0.2019, 0.49], ["O", 0.0884, 0.5046, 0.5921], ["Al", 0.4625, 0.827, 0.6154], ["O", 0.5125, 0.0774, 0.7932], ["O", 0.3193, 0.1369, 0.6202], ["O", 0.3014, 0.646, 0.6914], ["Al", 0.4424, 0.9126, 0.4999], ["O", 0.6715, 0.2341, 0.9005], ["O", 0.2613, 0.1997, 0.9065], ["O", 0.5548, 0.4593, 0.9436], ["Al", 0.312, 0.7976, 0.5489], ["O", 0.6091, 0.2699, 0.8293], ["O", 0.8031, 0.7589, 0.5084], ["O", 0.2679, 0.3415, 0.8061], ["O", 0.0535, 0.3067, 0.6541], ["O", 0.97, 0.6845, 0.5621], ["Al", 0.4745, 0.9333, 0.9397], ["O", 0.9633, 0.8813, 0.6972], ["O", 0.0185, 0.6057, 0.4925], ["O", 0.4543, 0.312, 0.6743], ["Al", 0.6827, 0.0858, 0.9155], ["Al", 0.7352, 0.3098, 0.8591], ["O", 0.5, 0.0485, 0.4841], ["O", 0.8802, 0.2884, 0.8518], ["Sc", 0.6058, 0.6692, 0.6908], ["Sc", 0.5176, 0.6698, 0.5185], ["O", 0.4536, 0.5231, 0.4869], ["O", 0.1161, 0.0658, 0.6593], ["O", 0.2712, 0.5093, 0.8634], ["Al", 0.9441, 0.0824, 0.924], ["O", 0.592, 0.0188, 0.949], ["Sc", 0.8632, 0.807, 0.6432], ["O", 0.4569, 0.2838, 0.7572], ["O", 0.3186, 0.4157, 0.6174], ["Al", 0.4046, 0.0274, 0.5879], ["Al", 0.7583, 0.7491, 0.8588], ["O", 0.0878, 0.048, 0.9303], ["Sc", 0.9574, 0.039, 0.6778], ["O", 0.7096, 0.3676, 0.6891]]}, "structure_after_r2scan": {"lattice_angstrom": [[11.782, 0.0, 0.0], [0.0, 11.782, 0.0], [0.0, 0.0, 33.274]], "sites_fractional": [["Ga", 0.0233, 0.0194, 0.4457], ["In", 0.2302, 0.2321, 0.4431], ["Ga", 0.9577, 0.5064, 0.4516], ["In", 0.2803, 0.759, 0.4401], ["Ga", 0.4801, 0.0067, 0.4299], ["In", 0.7647, 0.2615, 0.4442], ["Ga", 0.5187, 0.5279, 0.4383], ["In", 0.7263, 0.7514, 0.4508], ["As", 0.102, 0.3841, 0.4063], ["As", 0.3739, 0.1418, 0.3921], ["As", 0.121, 0.874, 0.4009], ["As", 0.3884, 0.6244, 0.393], ["As", 0.6161, 0.3747, 0.4004], ["As", 0.8934, 0.1305, 0.4005], ["As", 0.6215, 0.8833, 0.3986], ["As", 0.874, 0.6397, 0.4022], ["Ga", 0.0033, 0.2566, 0.3558], ["In", 0.248, 0.9954, 0.3533], ["Ga", 0.0002, 0.7524, 0.3563], ["In", 0.242, 0.4934, 0.3559], ["Ga", 0.504, 0.2582, 0.3527], ["In", 0.7584, 0.0063, 0.3549], ["Ga", 0.5054, 0.7559, 0.3532], ["In", 0.7519, 0.5035, 0.3559], ["As", 0.1151, 0.125, 0.3098], ["As", 0.385, 0.375, 0.3098], ["As", 0.1151, 0.625, 0.3098], ["As", 0.385, 0.875, 0.3098], ["As", 0.6151, 0.125, 0.3098], ["As", 0.885, 0.375, 0.3098], ["As", 0.6151, 0.625, 0.3098], ["As", 0.885, 0.875, 0.3098], ["Ga", 0.0, 0.0, 0.2656], ["In", 0.25, 0.25, 0.2656], ["Ga", 0.0, 0.5, 0.2656], ["In", 0.25, 0.75, 0.2656], ["Ga", 0.5, 0.0, 0.2656], ["In", 0.75, 0.25, 0.2656], ["Ga", 0.5, 0.5, 0.2656], ["In", 0.75, 0.75, 0.2656], ["As", 0.1151, 0.375, 0.2213], ["As", 0.385, 0.125, 0.2213], ["As", 0.1151, 0.875, 0.2213], ["As", 0.385, 0.625, 0.2213], ["As", 0.6151, 0.375, 0.2213], ["As", 0.885, 0.125, 0.2213], ["As", 0.6151, 0.875, 0.2213], ["As", 0.885, 0.625, 0.2213], ["Ga", 0.0, 0.25, 0.177], ["In", 0.25, 0.0, 0.177], ["Ga", 0.0, 0.75, 0.177], ["In", 0.25, 0.5, 0.177], ["Ga", 0.5, 0.25, 0.177], ["In", 0.75, 0.0, 0.177], ["Ga", 0.5, 0.75, 0.177], ["In", 0.75, 0.5, 0.177], ["As", 0.1151, 0.125, 0.1328], ["As", 0.385, 0.375, 0.1328], ["As", 0.1151, 0.625, 0.1328], ["As", 0.385, 0.875, 0.1328], ["As", 0.6151, 0.125, 0.1328], ["As", 0.885, 0.375, 0.1328], ["As", 0.6151, 0.625, 0.1328], ["As", 0.885, 0.875, 0.1328], ["Ga", 0.0056, 0.9916, 0.0877], ["In", 0.2496, 0.2468, 0.0874], ["Ga", 0.9934, 0.5047, 0.0883], ["In", 0.2494, 0.7529, 0.0869], ["Ga", 0.496, 0.0039, 0.0897], ["In", 0.7609, 0.2413, 0.0886], ["Ga", 0.5032, 0.4943, 0.0885], ["In", 0.7574, 0.7407, 0.0857], ["As", 0.099, 0.3723, 0.0454], ["As", 0.3595, 0.0939, 0.045], ["As", 0.1085, 0.8629, 0.0366], ["As", 0.3831, 0.6202, 0.0449], ["As", 0.6151, 0.354, 0.0458], ["As", 0.8882, 0.1083, 0.0424], ["As", 0.6157, 0.881, 0.0473], ["As", 0.8726, 0.5977, 0.0395], ["Ga", 0.0139, 0.2248, 0.0007], ["In", 0.1975, 0.0085, 0.9852], ["Ga", 0.9863, 0.7269, 0.9957], ["In", 0.2566, 0.4712, 0.006], ["Ga", 0.4665, 0.2372, 0.0117], ["In", 0.7707, 0.9607, 0.9986], ["Ga", 0.5202, 0.7339, 0.008], ["In", 0.6841, 0.4905, 0.9908], ["O", 0.8663, 0.9685, 0.6303], ["O", 0.0597, 0.6446, 0.6963], ["Al", 0.0823, 0.7887, 0.682], ["Al", 0.4961, 0.7244, 0.9021], ["O", 0.4764, 0.748, 0.6604], ["Sc", 0.4169, 0.2664, 0.6045], ["O", 0.1559, 0.7661, 0.5486], ["Sc", 0.2608, 0.3191, 0.8693], ["O", 0.3295, 0.6487, 0.8148], ["O", 0.3457, 0.9308, 0.5439], ["O", 0.4068, 0.7173, 0.5753], ["O", 0.0406, 0.7926, 0.6318], ["Sc", 0.0549, 0.2108, 0.5277], ["Al", 0.3982, 0.5594, 0.853], ["O", 0.0516, 0.3279, 0.7463], ["O", 0.3145, 0.4621, 0.7376], ["O", 0.5716, 0.3453, 0.6157], ["O", 0.5288, 0.839, 0.8023], ["Al", 0.9872, 0.3752, 0.8685], ["Al", 0.3837, 0.1238, 0.9257], ["O", 0.4666, 0.1044, 0.8812], ["Sc", 0.169, 0.5803, 0.8226], ["Sc", 0.749, 0.7463, 0.7691], ["Sc", 0.6255, 0.41, 0.5654], ["O", 0.6505, 0.6642, 0.9924], ["O", 0.4631, 0.1328, 0.5662], ["O", 0.9548, 0.9058, 0.4721], ["Sc", 0.9509, 0.4869, 0.7672], ["O", 0.862, 0.8157, 0.9772], ["O", 0.6017, 0.6372, 0.4648], ["O", 0.6195, 0.5777, 0.5547], ["Sc", 0.7794, 0.6469, 0.558], ["O", 0.7458, 0.2978, 0.5512], ["Al", 0.7701, 0.0626, 0.7526], ["O", 0.7999, 0.8381, 0.8242], ["Al", 0.9432, 0.1447, 0.8307], ["O", 0.057, 0.6578, 0.9503], ["Al", 0.1149, 0.3032, 0.793], ["O", 0.0015, 0.1202, 0.5777], ["Sc", 0.5233, 0.9634, 0.8447], ["Al", 0.8851, 0.6197, 0.7017], ["O", 0.6924, 0.9339, 0.7471], ["O", 0.3522, 0.2762, 0.4857], ["Sc", 0.6576, 0.496, 0.8038], ["O", 0.8064, 0.0343, 0.9414], ["O", 0.4295, 0.3407, 0.8885], ["O", 0.353, 0.7476, 0.4992], ["O", 0.5337, 0.9245, 0.5948], ["O", 0.3494, 0.9965, 0.9503], ["O", 0.2862, 0.458, 0.9427], ["Sc", 0.4582, 0.702, 0.7808], ["O", 0.84, 0.0682, 0.8012], ["Al", 0.5311, 0.2372, 0.8771], ["O", 0.3984, 0.3734, 0.0001], ["Al", 0.3691, 0.4063, 0.5126], ["O", 0.9676, 0.2087, 0.9458], ["O", 0.6532, 0.7552, 0.8976], ["O", 0.462, 0.2227, 0.954], ["O", 0.535, 0.5894, 0.8754], ["O", 0.6819, 0.1838, 0.7541], ["O", 0.1134, 0.5679, 0.7671], ["O", 0.1605, 0.4495, 0.6848], ["Al", 0.8624, 0.3625, 0.5218], ["O", 0.8659, 0.1218, 0.7177], ["O", 0.4607, 0.8686, 0.8884], ["O", 0.7253, 0.6392, 0.8207], ["O", 0.6046, 0.6377, 0.7546], ["Sc", 0.4899, 0.1879, 0.5105], ["Al", 0.5743, 0.3696, 0.6671], ["Sc", 0.7532, 0.7153, 0.9449], ["Sc", 0.2188, 0.5957, 0.9144], ["O", 0.4775, 0.7739, 0.9559], ["O", 0.2406, 0.2162, 0.7052], ["O", 0.8402, 0.4094, 0.4701], ["O", 0.0989, 0.2977, 0.89], ["Al", 0.9989, 0.5275, 0.5461], ["Al", 0.3464, 0.7639, 0.6902], ["O", 0.7528, 0.7106, 0.6941], ["O", 0.9643, 0.8869, 0.5582], ["O", 0.3409, 0.9058, 0.6262], ["Al", 0.2023, 0.4116, 0.5794], ["O", 0.7462, 0.5482, 0.9344], ["O", 0.7705, 0.0349, 0.5543], ["O", 0.6928, 0.4306, 0.8622], ["O", 0.1125, 0.1268, 0.4749], ["Al", 0.8091, 0.9746, 0.8417], ["Al", 0.0465, 0.78, 0.5816], ["O", 0.6818, 0.0028, 0.8667], ["O", 0.0133, 0.3779, 0.5267], ["O", 0.741, 0.7787, 0.596], ["O", 0.8455, 0.4908, 0.5508], ["Al", 0.3743, 0.3918, 0.7779], ["O", 0.5606, 0.8274, 0.5162], ["Sc", 0.9634, 0.7775, 0.5073], ["Al", 0.3866, 0.2034, 0.7133], ["Al", 0.6335, 0.5032, 0.903], ["Sc", 0.6643, 0.892, 0.5593], ["Sc", 0.8061, 0.3009, 0.7266], ["O", 0.4763, 0.3468, 0.5452], ["O", 0.5212, 0.5079, 0.6771], ["Sc", 0.3472, 0.4617, 0.675], ["O", 0.8766, 0.6436, 0.7554], ["O", 0.3562, 0.6637, 0.8964], ["O", 0.2591, 0.4689, 0.5367], ["Al", 0.1224, 0.1909, 0.9292], ["O", 0.1757, 0.2643, 0.5695], ["O", 0.95, 0.4871, 0.8966], ["O", 0.1022, 0.6488, 0.8712], ["Al", 0.9039, 0.006, 0.5804], ["O", 0.4275, 0.7985, 0.7333], ["Al", 0.1802, 0.5636, 0.72], ["Sc", 0.0145, 0.4871, 0.6505], ["O", 0.1614, 0.1873, 0.9828], ["O", 0.9109, 0.4668, 0.7075], ["Al", 0.4232, 0.3765, 0.9453], ["Sc", 0.272, 0.0119, 0.6697], ["O", 0.868, 0.7172, 0.895], ["O", 0.0723, 0.1763, 0.8129], ["O", 0.9176, 0.0456, 0.8709], ["O", 0.3782, 0.9006, 0.4485], ["Al", 0.7592, 0.1635, 0.5278], ["O", 0.4692, 0.476, 0.8085], ["O", 0.7871, 0.4088, 0.7776], ["Sc", 0.5173, 0.9468, 0.749], ["Sc", 0.1221, 0.1764, 0.6181], ["O", 0.0446, 0.4193, 0.8207], ["Al", 0.9827, 0.6273, 0.9031], ["O", 0.4125, 0.0544, 0.7104], ["Al", 0.5609, 0.1951, 0.783], ["Al", 0.124, 0.3072, 0.7], ["O", 0.8936, 0.6141, 0.6471], ["O", 0.2201, 0.8471, 0.6917], ["O", 0.8875, 0.2069, 0.5054], ["O", 0.6575, 0.189, 0.4897], ["O", 0.0786, 0.4913, 0.5931], ["Al", 0.4523, 0.809, 0.6135], ["O", 0.5068, 0.0606, 0.7936], ["O", 0.3098, 0.119, 0.6207], ["O", 0.293, 0.6273, 0.6908], ["Al", 0.4325, 0.8996, 0.4998], ["O", 0.67, 0.2151, 0.9001], ["O", 0.2619, 0.1861, 0.909], ["O", 0.5548, 0.4484, 0.9435], ["Al", 0.2978, 0.7838, 0.5473], ["O", 0.6045, 0.2537, 0.8295], ["O", 0.7915, 0.7523, 0.5098], ["O", 0.2609, 0.3265, 0.8063], ["O", 0.0447, 0.2901, 0.6549], ["O", 0.9573, 0.6709, 0.5632], ["Al", 0.47, 0.9148, 0.9393], ["O", 0.9552, 0.8596, 0.6977], ["O", 0.006, 0.5941, 0.4941], ["O", 0.4445, 0.2934, 0.6755], ["Al", 0.6792, 0.0671, 0.9155], ["Al", 0.7333, 0.2903, 0.8584], ["O", 0.4921, 0.0357, 0.4855], ["O", 0.8789, 0.2704, 0.8523], ["Sc", 0.5909, 0.6542, 0.6936], ["Sc", 0.5048, 0.656, 0.5183], ["O", 0.4428, 0.5098, 0.4863], ["O", 0.1075, 0.0485, 0.6599], ["O", 0.2641, 0.4896, 0.8638], ["Al", 0.9417, 0.0687, 0.9241], ["O", 0.5876, 0.9996, 0.9485], ["Sc", 0.8524, 0.7893, 0.6433], ["O", 0.4492, 0.2693, 0.7584], ["O", 0.3077, 0.3978, 0.6184], ["Al", 0.3945, 0.0116, 0.5881], ["Al", 0.7596, 0.7327, 0.8595], ["O", 0.0854, 0.0343, 0.9315], ["Sc", 0.9501, 0.0188, 0.6791], ["O", 0.7004, 0.344, 0.6891]]}, "definitions": "The barrier for holes is the channel's valence edge less the insulator's, and that for electrons is the insulator's conduction edge less the channel's. By our own rule, the glass's valence edge passes over one filled level for every 20 anions, which in oxides usually puts it 0.2 to 0.7 eV under the highest, and with nitrogen can put it further. Its conduction edge passes over up to as many empty levels that are spread over fewer than ten atoms.", "run_times": ["r²SCAN and HSE06 on the channel's crystal in our DFT code (8 atoms): 279 s on 16 vCPUs (AMD EPYC).", "melt, quench and vibrations of the glass with PET-MAD, 6 runs (120 atoms): 1,468 to 2,858 s each on 4 vCPUs (AMD EPYC, Intel Xeon).", "r²SCAN relaxation of the glass in our DFT code, 6 runs (120 atoms): 139 to 681 s each on 16 vCPUs (AMD EPYC).", "levels of the glass in our DFT code, once with HSE06 and twice with dielectric-dependent PBE0, 6 runs (120 atoms): 236 to 462 s each on 16 vCPUs (AMD EPYC, Intel Xeon).", "melt and quench of the insulator on the channel with PET-MAD, 10 runs (260 atoms): 1,115 to 1,648 s each on 16 vCPUs (AMD EPYC).", "r²SCAN relaxation of the stack in our DFT code, 10 runs (260 atoms): 337 to 635 s each on 16 vCPUs (Intel Xeon)."]}